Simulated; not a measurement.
{"material": "amorphous Hf₀.₉Al₀.₁O₁.₉₅ on Si", "family": "amorphous insulators on silicon, germanium and other cubic channels", "design": {"channel": "Si", "host": "Hf", "guest": "Al", "share": 0.1, "nitrogen": 0}, "what": "one cell of amorphous Hf₀.₉Al₀.₁O₁.₉₅", "formula": "Al4Hf31O68", "method": "Quenched from the melt with the learned potential PET-MAD, which also gave the vibrations, and relaxed with its cell in r²SCAN (our DFT code). The gap with vibrations is from one snapshot, so its difference from the gap at rest is noisy. A gap is at Γ. It passes over one filled level for every 20 anions, and up to as many empty ones that are spread over fewer than ten atoms. The optical permittivity is from r²SCAN in VASP.", "check_against_measurements": {"summary": "This method failed its check, against internal photoemission from one group on 12 channels and photoemission from seven groups on silicon. Between channels, a change in the insulator's conduction edge over the channel's valence edge was 0.68 eV off (root mean square), where 0.5 was allowed and predicting no change gives 0.70. A change of insulator was 0.69 eV off for electrons, against 0.64, and 0.87 for holes, against 0.92. Without silica, both were about twice as far off as predicting no change. Against internal photoemission, the conduction edges of insulators other than silica lay 0.5 eV too low on silicon, on average, and 0.5 eV too high on germanium. Barriers for holes were 0.7 eV too high on average, and Al₂O₃'s and HfO₂'s on silicon 0.9 to 2.3 eV too high. Nine of the alloy channels weren't compared, SiGe among them. The channel's gap, which the barrier for electrons subtracts, is unchecked, as are the density, the permittivity and the bonds.", "properties": {}}, "caveats": ["By our own rule, a cell is partly crystallised if its cations' strongest Bragg peak is over half a perfect crystal's. Glassy ones have 0.15 to 0.4 of it, and some lie between.", "The hybrid's gaps of these glasses can miss those of real films by about 2 eV either way. Silica's is 9.9 eV against a measured 8.9 (Afanas'ev and Stesmans, 2000)."], "quench_ps": 13.8, "partly_crystallised": false, "density_g_cm3": 8.36, "optical_permittivity_zz": 3.941, "gap_ev": {"r2scan": 4.482, "hse06": 5.574, "dielectric_dependent_pbe0": 6.365, "dielectric_dependent_pbe0_with_vibrations": 5.852}, "cations": {"Al": {"anions_around": 4.5, "median_bond_angstrom": 1.798}, "Hf": {"anions_around": 6.258, "median_bond_angstrom": 2.099}}, "largest_force_left_ev_angstrom": 0.03, "structure_from_learned_potential": {"lattice_angstrom": [[11.001, 0.0, 0.0], [0.0, 11.001, 0.0], [0.0, 0.0, 11.001]], "sites_fractional": [["Al", 0.454, 0.604, 0.7594], ["Hf", 0.9409, 0.3772, 0.2765], ["O", 0.7146, 0.5942, 0.8305], ["O", 0.8869, 0.5205, 0.1633], ["O", 0.3893, 0.0822, 0.1638], ["O", 0.5846, 0.9384, 0.7802], ["O", 0.6204, 0.4276, 0.5266], ["Hf", 0.283, 0.1549, 0.57], ["O", 0.275, 0.3036, 0.8894], ["O", 0.4117, 0.32, 0.1066], ["Al", 0.7361, 0.8273, 0.0999], ["O", 0.306, 0.0605, 0.7306], ["Hf", 0.9839, 0.465, 0.5649], ["O", 0.5554, 0.7374, 0.4415], ["Hf", 0.9692, 0.1359, 0.5334], ["Hf", 0.0485, 0.7981, 0.0431], ["Hf", 0.4417, 0.111, 0.3347], ["O", 0.6879, 0.6867, 0.0297], ["O", 0.4688, 0.5427, 0.0233], ["O", 0.7098, 0.3727, 0.8619], ["Hf", 0.4059, 0.8981, 0.1345], ["O", 0.7093, 0.7373, 0.2506], ["Hf", 0.1126, 0.0067, 0.7929], ["O", 0.694, 0.9723, 0.5393], ["O", 0.9302, 0.2118, 0.1728], ["Hf", 0.9295, 0.7738, 0.6098], ["O", 0.9866, 0.1583, 0.8935], ["O", 0.8928, 0.7982, 0.1416], ["O", 0.1227, 0.5762, 0.5107], ["O", 0.9089, 0.5204, 0.393], ["O", 0.5269, 0.9417, 0.3239], ["Al", 0.6376, 0.3682, 0.3758], ["O", 0.2876, 0.2057, 0.3782], ["Hf", 0.8063, 0.5238, 0.9802], ["O", 0.5901, 0.9071, 0.1015], ["Hf", 0.6164, 0.0493, 0.9707], ["Hf", 0.4145, 0.8518, 0.4474], ["O", 0.8515, 0.595, 0.6103], ["O", 0.348, 0.3044, 0.6192], ["O", 0.4049, 0.0353, 0.5031], ["O", 0.8661, 0.7888, 0.4315], ["Hf", 0.2055, 0.5772, 0.3459], ["Hf", 0.6634, 0.7686, 0.8514], ["O", 0.0734, 0.9571, 0.1614], ["O", 0.2553, 0.8128, 0.057], ["O", 0.0319, 0.0373, 0.4016], ["Hf", 0.0549, 0.1156, 0.0637], ["O", 0.5821, 0.5112, 0.3197], ["O", 0.4374, 0.718, 0.1723], ["O", 0.5067, 0.199, 0.9246], ["O", 0.9517, 0.9577, 0.6648], ["O", 0.3487, 0.571, 0.6372], ["Hf", 0.2168, 0.7144, 0.6228], ["O", 0.273, 0.5264, 0.1757], ["Hf", 0.5797, 0.6033, 0.1615], ["Hf", 0.0612, 0.5614, 0.861], ["O", 0.7812, 0.8072, 0.714], ["O", 0.0171, 0.9153, 0.9179], ["O", 0.5415, 0.2491, 0.3462], ["Hf", 0.7114, 0.4911, 0.6807], ["O", 0.9807, 0.3041, 0.4641], ["O", 0.2639, 0.5759, 0.854], ["Hf", 0.3074, 0.6343, 0.0353], ["O", 0.2911, 0.9087, 0.3109], ["O", 0.6667, 0.4494, 0.0838], ["O", 0.1216, 0.6263, 0.0225], ["O", 0.4226, 0.9821, 0.9602], ["O", 0.9249, 0.6641, 0.9333], ["Hf", 0.1119, 0.894, 0.3356], ["Hf", 0.3944, 0.9112, 0.7861], ["Hf", 0.7574, 0.9953, 0.7048], ["O", 0.1865, 0.2267, 0.1246], ["O", 0.7491, 0.8993, 0.9496], ["O", 0.685, 0.1529, 0.0964], ["O", 0.3169, 0.6949, 0.4368], ["O", 0.775, 0.0196, 0.2934], ["O", 0.1061, 0.4386, 0.7131], ["O", 0.8317, 0.1583, 0.6488], ["O", 0.0755, 0.7147, 0.278], ["O", 0.1105, 0.1439, 0.6413], ["O", 0.119, 0.4123, 0.2949], ["Hf", 0.2883, 0.4087, 0.7517], ["Hf", 0.3372, 0.1724, 0.9989], ["Al", 0.7784, 0.1623, 0.2212], ["Hf", 0.8531, 0.259, 0.8169], ["O", 0.7348, 0.119, 0.8451], ["O", 0.1113, 0.8243, 0.5178], ["O", 0.0536, 0.6824, 0.7151], ["O", 0.3808, 0.8184, 0.624], ["O", 0.4754, 0.4504, 0.8058], ["O", 0.3482, 0.464, 0.3874], ["Hf", 0.8877, 0.6705, 0.283], ["Hf", 0.7, 0.887, 0.3838], ["O", 0.861, 0.3786, 0.6748], ["O", 0.4719, 0.736, 0.8514], ["Hf", 0.2881, 0.3428, 0.2402], ["O", 0.5725, 0.6176, 0.6491], ["Hf", 0.5398, 0.3774, 0.967], ["Hf", 0.4863, 0.5692, 0.4834], ["O", 0.1949, 0.0653, 0.9486], ["O", 0.943, 0.422, 0.9098], ["O", 0.7706, 0.3006, 0.3151], ["O", 0.2132, 0.8491, 0.7735]]}, "structure_after_r2scan": {"lattice_angstrom": [[10.897, 0.054, -0.37], [0.054, 11.085, -0.039], [-0.37, -0.039, 11.077]], "sites_fractional": [["Al", 0.4802, 0.5992, 0.76], ["Hf", 0.9438, 0.3841, 0.2726], ["O", 0.6555, 0.5789, 0.8195], ["O", 0.8843, 0.5212, 0.1546], ["O", 0.3781, 0.0739, 0.1744], ["O", 0.5912, 0.9409, 0.7845], ["O", 0.6353, 0.4287, 0.5074], ["Hf", 0.2473, 0.1455, 0.5603], ["O", 0.3267, 0.3033, 0.8929], ["O", 0.4173, 0.3211, 0.1231], ["Al", 0.7431, 0.8142, 0.0966], ["O", 0.2996, 0.0614, 0.7262], ["Hf", 0.9812, 0.4577, 0.5608], ["O", 0.574, 0.7443, 0.4267], ["Hf", 0.9445, 0.1217, 0.517], ["Hf", 0.0601, 0.8308, 0.0492], ["Hf", 0.4381, 0.1163, 0.3456], ["O", 0.6914, 0.6762, 0.024], ["O", 0.4486, 0.5439, 0.0133], ["O", 0.7089, 0.3651, 0.8507], ["Hf", 0.4209, 0.8969, 0.1398], ["O", 0.716, 0.7344, 0.242], ["Hf", 0.1219, 0.0208, 0.7989], ["O", 0.6497, 0.9545, 0.5299], ["O", 0.9518, 0.2136, 0.189], ["Hf", 0.9256, 0.7708, 0.604], ["O", 0.9922, 0.1672, 0.8943], ["O", 0.9032, 0.8003, 0.1408], ["O", 0.1228, 0.5772, 0.5187], ["O", 0.909, 0.5232, 0.3882], ["O", 0.5241, 0.9453, 0.3169], ["Al", 0.6458, 0.3631, 0.3616], ["O", 0.2921, 0.2203, 0.3694], ["Hf", 0.7907, 0.5079, 0.9675], ["O", 0.6043, 0.9012, 0.1079], ["Hf", 0.6386, 0.039, 0.9727], ["Hf", 0.4297, 0.8569, 0.4594], ["O", 0.8473, 0.5932, 0.6058], ["O", 0.2802, 0.3065, 0.6138], ["O", 0.3941, 0.0413, 0.5029], ["O", 0.8614, 0.785, 0.4253], ["Hf", 0.2049, 0.583, 0.3635], ["Hf", 0.6843, 0.7617, 0.8442], ["O", 0.0764, 0.9767, 0.1733], ["O", 0.2547, 0.8203, 0.0642], ["O", 0.1046, 0.0609, 0.4363], ["Hf", 0.0598, 0.1317, 0.0649], ["O", 0.5916, 0.5053, 0.299], ["O", 0.441, 0.7142, 0.1707], ["O", 0.5325, 0.1922, 0.9623], ["O", 0.9212, 0.9563, 0.6242], ["O", 0.3228, 0.5904, 0.6962], ["Hf", 0.2173, 0.7281, 0.6347], ["O", 0.2556, 0.5368, 0.1843], ["Hf", 0.5794, 0.5991, 0.1425], ["Hf", 0.0386, 0.5636, 0.8568], ["O", 0.7772, 0.8089, 0.7027], ["O", 0.0166, 0.925, 0.9091], ["O", 0.5604, 0.2347, 0.356], ["Hf", 0.7108, 0.4907, 0.6675], ["O", 0.9738, 0.2972, 0.4644], ["O", 0.2238, 0.5321, 0.8988], ["Hf", 0.2854, 0.6328, 0.0451], ["O", 0.2938, 0.8933, 0.3243], ["O", 0.6536, 0.4425, 0.0681], ["O", 0.0894, 0.658, 0.0138], ["O", 0.4332, 0.983, 0.9668], ["O", 0.8698, 0.6456, 0.8812], ["Hf", 0.1204, 0.9047, 0.3472], ["Hf", 0.4019, 0.9136, 0.7914], ["Hf", 0.7431, 0.9959, 0.687], ["O", 0.1903, 0.2448, 0.1137], ["O", 0.76, 0.8864, 0.9549], ["O", 0.7383, 0.1012, 0.111], ["O", 0.3375, 0.6899, 0.4505], ["O", 0.8251, 0.0474, 0.3634], ["O", 0.0892, 0.4447, 0.7176], ["O", 0.8145, 0.1585, 0.6356], ["O", 0.0829, 0.7199, 0.2901], ["O", 0.0827, 0.1364, 0.6537], ["O", 0.1209, 0.4188, 0.3078], ["Hf", 0.2782, 0.4156, 0.7569], ["Hf", 0.352, 0.1704, 0.0151], ["Al", 0.8088, 0.1549, 0.2411], ["Hf", 0.8507, 0.2555, 0.8056], ["O", 0.7452, 0.1094, 0.8411], ["O", 0.1026, 0.8251, 0.5173], ["O", 0.0551, 0.6936, 0.7195], ["O", 0.3794, 0.8327, 0.6257], ["O", 0.4703, 0.4406, 0.7875], ["O", 0.3596, 0.4684, 0.3864], ["Hf", 0.8965, 0.6703, 0.2763], ["Hf", 0.6991, 0.8823, 0.3778], ["O", 0.8575, 0.3774, 0.6674], ["O", 0.4869, 0.7419, 0.8384], ["Hf", 0.2876, 0.3528, 0.2409], ["O", 0.5533, 0.6037, 0.6211], ["Hf", 0.5173, 0.3741, 0.9536], ["Hf", 0.5034, 0.5732, 0.4482], ["O", 0.2025, 0.0722, 0.9566], ["O", 0.9396, 0.4167, 0.9151], ["O", 0.7757, 0.3036, 0.298], ["O", 0.22, 0.8542, 0.7831]]}, "run_times": ["r²SCAN and HSE06 on the channel's crystal in our DFT code (8 atoms): 26 s on 16 vCPUs (Intel Xeon).", "melt, quench and vibrations of the glass with PET-MAD, 6 runs (103 atoms): 2,058 to 2,235 s each on 4 vCPUs (AMD EPYC).", "r²SCAN relaxation of the glass in our DFT code, 6 runs (103 atoms): 117 to 565 s each on 16 vCPUs (AMD EPYC, Intel Xeon).", "levels of the glass in our DFT code, once with HSE06 and twice with dielectric-dependent PBE0, 6 runs (103 atoms): 446 to 1,844 s each on 16 vCPUs (AMD EPYC, Intel Xeon).", "melt and quench of the insulator on the channel with PET-MAD, 10 runs (216 atoms): 785 to 1,199 s each on 16 vCPUs (AMD EPYC, Intel Xeon).", "r²SCAN relaxation of the stack in our DFT code, 10 runs (216 atoms): 155 to 498 s each on 16 vCPUs (AMD EPYC, Intel Xeon)."]}